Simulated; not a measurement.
{"formula": "Ag(C4H4N2)(NO2)", "space_group": "C2/c", "property": "band gap under pressure", "method": {"name": "r²SCAN+rVV10, from cells of slightly less and more volume with the shape and atoms relaxed, at 0 K", "program": "dft", "known_error": "In our tests of r²SCAN on nine mostly stiff crystals without moments, the gap's dE/d ln V was on average 1.0 eV from the measured one and its dE/dP 7 meV per GPa, though a soft crystal's error per GPa can be many times that."}, "notes": ["The remaining notes are on the crystal's structure and ground state.", "Another structure of this formula may hold other molecules, as an isomer does, and then isn't a form of the same compound.", "r²SCAN+rVV10 puts Cu's and Ag's filled d levels too high, so such a compound's gap is typically 0.6 to 1.1 eV too narrow, and can close."], "caution": "Some of these results are doubtful; see the notes after them.", "structure": {"cell": {"a": 12.072, "b": 7.891, "c": 6.026, "beta": 96.54}, "sites": [["Ag", "4e", 0, 0.035, 0.25], ["C", "8f", 0.1676, 0.335, 0.3814], ["C", "8f", 0.242, 0.0815, 0.5049], ["O", "8f", 0.0736, 0.2503, 0.8648], ["N", "4e", 0, 0.6651, 0.25], ["N", "8f", 0.1598, 0.1663, 0.3865], ["H", "8f", 0.101, 0.4051, 0.2865], ["H", "8f", 0.2359, 0.0554, 0.0088]], "relaxed_in": "r²SCAN+rVV10", "starting_structure": "a measured one from the Crystallography Open Database"}, "values": {"gap_slope_with_pressure_meV_per_GPa": 42.6, "gap_slope_with_log_volume_eV": -0.88, "least_direct_gap_slope_with_log_volume_eV": -0.88, "hydrostatic_bulk_modulus_GPa": 20.8}, "ground_state": {"method": "r²SCAN+rVV10", "program": "dft", "energy_above_hull_meV_per_atom": 469, "band_gap_eV": 1.69, "magnetic_order": "none"}, "notes_on_the_results": {"notes": ["With 2% less and more volume (steps of 0.02 in ln V), and the shape and atoms relaxed, the pressure changes by +0.45 and −0.38 GPa, which is a bulk modulus of 20.8 GPa. Each 1% of volume changes a by 0.67%, b by 0.11% and c by 0.31%, and the angles too.", "The r²SCAN+rVV10 gap changes by +18 meV when squeezed and by −18 meV when stretched, so dE/d ln V is −0.88 eV and dE/dP is 42.6 meV per GPa.", "The gap stays direct, so the least direct gap has nearly the same slope.", "A slope of under 1 eV in the volume is within the method's error, so even its sign is unsure.", "The remaining notes are on the crystal's structure and ground state.", "Its volume ends 7% smaller than in the measured structure from which it began.", "Another structure of this formula, a measured one (COD 7201960) in space group Pca2_1, lies 219 meV per atom below the crystal."]}, "run_times": {"this_property": ["r²SCAN+rVV10 relaxation in a fixed cell, 9 runs (28 atoms, 126 k-points): from 21 s (5 steps) to 32 s (7 steps) on 16 vCPUs (AMD EPYC), summing to 3.7 min.", "r²SCAN+rVV10 single point with band energies, 3 runs (28 atoms): from 9 s (32 k-points, bands at 51 k-points) to 9 s (30 k-points, bands at 52 k-points) on 16 vCPUs (AMD EPYC), summing to 27 s.", "Together these used 67 vCPU-minutes."]}}